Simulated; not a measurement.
{"formula": "CaS", "space_group": "Fm-3m", "property": "point defect", "of": {"defect": "Mn on Ca's site"}, "method": {"name": "r²SCAN supercell at one k-point, searched from several starting structures in PBEsol, corrected for its size, and set against HSE06's band edges", "program": "VASP 6.6.1, with our DFT code for the band edges and the permittivity, and pydefect 0.10.1 for the correction", "known_error": "Twenty-nine levels of Ti to Cu, nearly all in tetrahedral semiconductors, were 0.2 eV from measured ones on average, but both in gaps of over 3.5 eV were 0.8 too high; formation energies were 0.5 eV off for Schottky and Frenkel pairs, nearly all in halides, and a like calculation of neutral oxygen vacancies was 0.8 eV off."}, "notes": ["The remaining notes are on the crystal's structure and ground state.", "The gap in r²SCAN is typically 20 to 30% too narrow, by our tests."], "caution": "Some of these results are doubtful; see the notes after them.", "structure": {"cell": {"a": 5.696}, "sites": [["Ca", "4a", 0, 0, 0], ["S", "4b", 0.5, 0.5, 0.5]], "relaxed_in": "r²SCAN", "starting_structure": "a measured one from the Crystallography Open Database"}, "values": {"host_band_gap_eV": 3.42, "stable_charges": [2, 1, 0], "transition_levels": [{"charges": "+2/+1", "above_valence_band_eV": 0.14, "below_conduction_band_eV": 3.27}, {"charges": "+1/0", "above_valence_band_eV": 0.59, "below_conduction_band_eV": 2.82}], "formation_energy_with_fermi_level_at_valence_band_top_eV": {"+2": -0.23, "+1": -0.09, "0": 0.5, "-1": 4.37}, "formation_energy_with_fermi_level_in_mid_gap_eV": 0.5, "growth_for_these_energies": {"favours_the_defect": "most", "chemical_potentials_from_elements_at_0_K_eV": {"Mn": 0.0, "Ca": -2.68}, "in_equilibrium_with": ["solid MnS from the Materials Project"]}, "unpaired_electrons": {"+2": 3, "+1": 4, "0": 5}, "capture_of_a_carrier": {"charge_before": 1, "captures": "electron", "zero_phonon_line_eV": 2.82, "relaxation_energy_eV": null, "mean_phonon_energy_meV": null, "huang_rhys_factor": null, "classical_barrier_to_nonradiative_capture_eV": null, "emission_peak_if_radiative_eV": null, "emission_width_at_300_K_eV": null}}, "ground_state": {"method": "r²SCAN", "program": "our DFT code", "energy_above_hull_meV_per_atom": 0, "magnetic_order": "none"}, "notes_on_the_results": {"notes": ["Charges from +3 to −3 were calculated, in a supercell of 54 atoms whose images lie 12.1 Å apart. There, at one mean-value k-point, away from Γ, VASP relaxed 40 defect structures with PBEsol, and then, with r²SCAN, the best at each charge that the defect held. A relaxation stops, often at its first step in the second functional, once it is predicted to gain under 4 meV more in the first or 8 meV in the second, and that gain is counted. One that runs out of steps may have up to 50 meV left. The size correction (after Kumagai and Oba) uses a static permittivity of 10.8.", "Aligned by the mean electrostatic potential, HSE06's valence-band top lies 0.39 eV below r²SCAN's, and its conduction-band bottom 0.22 eV above r²SCAN's, whose gap is 2.81 eV with the supercell's settings. Unless it is said below, a deep level stays put while those edges move, so its depth changes by that edge's shift.", "No negative state was found to be stable in the gap (though the crossing (0/−1) lies only 0.46 eV inside the conduction band).", "At a charge of +2, with three unpaired electrons and 89% of the atoms' spin on one Mn, it has 6 S at 2.48 to 2.50 Å, where Ca had 6 S at 2.85 Å. At a charge of +1, with four unpaired electrons and 93% of the atoms' spin on one Mn, it has 6 S at 2.49 to 2.86 Å, where Ca had 6 S at 2.85 Å. At a charge of 0, with five unpaired electrons and 97% of the atoms' spin on one Mn, it has 6 S at 2.74 Å, where Ca had 6 S at 2.85 Å.", "At a charge of +1 the defect can capture an electron from the conduction-band bottom, which frees 2.82 eV. The energy that the atoms then give to phonons is too sensitive to the small forces that were left on the initial structure, so it isn't given, and nor is what follows from it. Any error in HSE06's gap passes into these energies. Transitions within Mn's own d or f shells weren't calculated.", "Where Mn has a partly filled d or f shell, its levels are less sure, since r²SCAN misplaces such a shell. That near the valence-band top, and at so high a charge, (+2/+1) may not lie in the gap at all, given the error of the correction for the cell's size.", "These numbers aren't settled, and are only for information. With the Fermi level at the valence-band top, the formation energy came out at 15.50 eV at a charge of −3.", "With the Fermi level at the valence-band top, the formation energy is 2.88 eV at a charge of +3. By these runs that charge is never stable, and in a larger cell the defect may not keep it.", "Elemental Mn is taken as antiferromagnetic, body-centred cubic δ-Mn. That came out below α-Mn, the real form at room temperature, in the collinear magnetic orders that we calculated. With the Fermi level less than 0.12 eV above the valence-band top its energy is below zero, so it would form until it had pushed the Fermi level back.", "At a charge of −1, where it isn't stable, the last carriers may be the band's own, which only so small a cell holds near the defect. The level (+2/+1) lies inside r²SCAN's own valence band, and would leave the gap if it moved with that edge to HSE06's. Only the nearest neighbours are listed, so longer bonds may be left out. HSE06 often makes so wide a gap too narrow, by a few tenths of an eV or, in the widest, by over 2 eV, so levels may lie further from one edge or both than is given, and one just inside the true gap may be missed. The edges' error also passes into the formation energies of charged states, and of those with a shallow or localised carrier."]}, "run_times": {"this_property": ["Our DFT code, r²SCAN single point (2 atoms, 6×6×6 k-mesh): 4 s on 4 vCPUs (AMD EPYC).", "Our DFT code, HSE06 single point (2 atoms, 6×6×6 k-mesh): 4 s on 16 vCPUs (AMD EPYC).", "Our DFT code, r²SCAN single point with band energies (2 atoms, 7×7×7 k-mesh, bands at 4 k-points): 4 s on 4 vCPUs (AMD EPYC).", "Our DFT code, r²SCAN DFPT Γ-point phonons, permittivity and Born charges with their ground state (2 atoms, 6×6×6 k-mesh, further k-points of its own for the field's response): 8 s on 4 vCPUs (AMD EPYC).", "pydefect, finite-size charge corrections, 44 runs: 1 to 3 s each on 4 vCPUs, summing to 98 s.", "Its runs, timed or not, include those on the perfect crystal, and any on an element, but not those behind its hull of competing phases."]}}